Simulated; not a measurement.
{"formula": "ZnTe", "space_group": "P6_3mc", "property": "phonon spectrum", "method": {"name": "harmonic phonons by finite displacements in r²SCAN+rVV10", "program": "The DFT code for the forces and phonopy 4.13 for the interpolation, with our own scripts for the force constants and sums", "known_error": "In our tests of r²SCAN on insulators without moments, the highest optical frequency at Γ, without any longitudinal shift, was typically 1.3% from the measured one (91 crystals) and the entropy at 298 K 1.2% (62), with nine in ten within about 6 and 4%, but one soft polar mode was 30% too low."}, "notes": ["The force constants are from frozen waves at 8 distinct wavevectors, on a superlattice that is at least 14 Å across.", "The LO–TO splitting is from Born charges and ε∞ found by perturbation theory with r²SCAN.", "The optical frequencies at Γ are without the shift of the longitudinal modes.", "The sums over the modes are given whether or not the crystal survives to each temperature, and leave out anharmonicity and thermal expansion.", "An instability between the calculated wavevectors could be missed, as could a weak one to a uniform strain.", "The Debye temperature is that of a Debye spectrum with the same mean frequency, and can lie far from the usual one, which rests on the sound waves.", "The dispersion's lines are in the reciprocal axes of the conventional cell, and run from Γ up to the wave that doubles the primitive cell. A point with * is interpolated, which is least sure for the lowest branches, and can make a real mode imaginary. At ζ = 0 the longitudinal modes have their shift for that direction.", "The values leave out spin–orbit coupling.", "The remaining notes are on the crystal's structure and ground state.", "A real form can lie above another if it is made at high pressure or temperature. DFT can also misrank two forms, as r²SCAN puts rutile above anatase, and hcp Co above bcc.", "The gap in r²SCAN+rVV10 is typically 20 to 30% too narrow, by our tests.", "With spin–orbit coupling a gap in r²SCAN+rVV10 is usually too narrow, so it needn't be nearer the real one than the gap without."], "structure": {"cell": {"a": 4.288, "c": 7.065}, "sites": [["Zn", "2b", "1/3", "2/3", 0], ["Te", "2b", "1/3", "2/3", 0.3732]], "relaxed_in": "r²SCAN+rVV10", "starting_structure": "a measured one from the Crystallography Open Database"}, "values": {"has_imaginary_modes": false, "highest_frequency_cm-1": 209, "optical_frequencies_at_gamma_cm-1": [41, 41, 139, 176, 176, 181, 181, 182, 182], "highest_longitudinal_frequency_at_gamma_cm-1": 209, "frequencies_at_zone_boundary_cm-1": {"A": [35, 35, 35, 35, 93, 93, 178, 178, 178, 178, 198, 198], "M": [41, 54, 64, 74, 119, 138, 170, 176, 180, 181, 184, 185], "L": [52, 52, 54, 54, 138, 138, 176, 176, 177, 177, 187, 187]}, "dispersion_cm-1": {"(ζ, 0, 0)": {"ζ = 0": [0, 0, 0, 41, 41, 139, 176, 176, 181, 181, 182, 207], "ζ = 1/8*": [20, 21, 43, 45, 58, 134, 175, 177, 180, 181, 182, 205], "ζ = 1/4": [35, 40, 52, 74, 82, 130, 171, 175, 179, 180, 185, 200], "ζ = 3/8*": [40, 55, 56, 76, 107, 136, 167, 175, 179, 180, 185, 193], "ζ = 1/2": [41, 54, 64, 74, 119, 138, 170, 176, 180, 181, 184, 185]}, "(ζ, ζ, 0)": {"ζ = 0": [0, 0, 0, 41, 41, 139, 176, 176, 181, 181, 182, 207], "ζ = 1/6*": [45, 49, 61, 74, 85, 130, 168, 176, 179, 183, 185, 195], "ζ = 1/4": [61, 64, 71, 76, 107, 131, 162, 175, 180, 182, 185, 186], "ζ = 1/3*": [70, 72, 72, 75, 122, 122, 167, 167, 181, 181, 183, 186], "ζ = 1/2": [41, 54, 64, 74, 119, 138, 170, 176, 180, 181, 184, 185]}, "(0, 0, ζ)": {"ζ = 0": [0, 0, 0, 41, 41, 139, 176, 176, 181, 182, 182, 209], "ζ = 1/8*": [11, 11, 25, 41, 41, 136, 176, 176, 182, 182, 183, 208], "ζ = 1/4*": [20, 20, 40, 40, 50, 126, 176, 176, 181, 181, 188, 206], "ζ = 3/8*": [29, 29, 38, 38, 73, 111, 177, 177, 179, 179, 193, 203], "ζ = 1/2": [35, 35, 35, 35, 93, 93, 178, 178, 178, 178, 198, 198]}}, "density_of_states": {"bin_width_cm-1": 20, "percent_of_modes": [0, 2, 18, 14, 2, 4, 9, 0, 26, 23, 1]}, "mean_frequency_cm-1": 129, "mean_frequency_by_element_cm-1": {"Zn": 140, "Te": 117}, "debye_temperature_of_the_mean_frequency_K": 247, "widest_gap_cm-1": 23, "branch_groups": [{"branches": 6, "range_cm-1": [0, 139], "kinetic_energy_percent": {"Te": 64, "Zn": 36}}, {"branches": 6, "range_cm-1": [162, 209], "kinetic_energy_percent": {"Zn": 64, "Te": 36}}], "zero_point_energy_meV_per_atom": 23.9, "vibrational_free_energy_meV_per_atom": {"50 K": 23, "100 K": 17, "200 K": -9, "298 K": -46, "600 K": -203, "1000 K": -470}, "vibrational_entropy_J_per_K_mol_atoms": {"50 K": 6.6, "100 K": 16.6, "200 K": 31.2, "298 K": 40.7, "600 K": 57.7, "1000 K": 70.4}, "isochoric_heat_capacity_J_per_K_mol_atoms": {"50 K": 10.3, "100 K": 18.5, "200 K": 23.0, "298 K": 24.0, "600 K": 24.7, "1000 K": 24.9}, "isochoric_specific_heat_at_298_K_J_per_g_K": 0.249, "mean_on_site_force_constant_N_per_m": {"Zn": 88, "Te": 126}, "rms_displacement_along_one_axis_at_298_K_Å": {"Zn": 0.122, "Te": 0.104}, "rms_displacement_along_one_axis_at_0_K_Å": {"Zn": 0.05, "Te": 0.039}, "rms_displacement_by_axis_at_298_K_Å": {"Zn": {"c": 0.12, "perpendicular to c": 0.123}, "Te": {"c": 0.101, "perpendicular to c": 0.106}}}, "measured": ["Measured on ZnTe (F-43m): Debye temperature 225.3 K (from elastic constants, ultrasonic elastic constants at low temperature).", "Measured on ZnTe (F-43m): Debye temperature 223 K.", "Measured on ZnTe (sphalerite, F-43m): heat capacity 51 J/(mol K) (298 K).", "Measured on ZnTe (cubic, F-43m): heat capacity 51 J/(mol K), or 25.5 J/(K·mol of atoms) (300 K).", "Measured on ZnTe (F-43m): heat capacity 11.9 cal/(mol K).", "Measured on ZnTe (zinc blende, F-43m): highest zone-centre phonon 177 cm⁻¹ (single crystal, 300 K, off-resonance Raman).", "Measured on ZnTe (F-43m): highest zone-centre phonon 176.8 cm⁻¹ (inelastic neutron scattering at room temperature).", "Measured on ZnTe (zincblende, F-43m): standard entropy 79 J/(mol K) (298 K).", "Measured on ZnTe (zincblende, F-43m): standard entropy 77.8 J/(mol K) (298 K).", "Measured on ZnTe (zincblende, F-43m): standard entropy 79 J/(mol K), or 39.5 J/(K·mol of atoms) (298 K).", "Measured on ZnTe (zincblende, F-43m): zone-centre LO phonon 205 cm⁻¹ (300 K).", "Measured on ZnTe (phase not stated): zone-centre LO phonon 210 cm⁻¹ (77 K)."], "ground_state": {"method": "r²SCAN+rVV10", "program": "dft", "energy_above_hull_meV_per_atom": 6, "magnetic_order": "none"}, "notes_on_the_results": {"notes": ["The zone's boundary is listed only where a wave doubles the cell. The softest mode there has 64% of its kinetic energy on Te and 36% on Zn, and moves the atoms mostly perpendicular to c.", "The remaining notes are on the crystal's structure and ground state.", "The crystal lies 6 meV per atom above another structure of this formula, a measured one (COD 1540181) in space group F-43m."]}, "run_times": {"this_property": ["r²SCAN+rVV10 single point, 5 runs (4 atoms, 384 k-points): 10 to 26 s each on 4 vCPUs (AMD EPYC), summing to 84 s.", "r²SCAN+rVV10 single point, 24 runs: from 11 s (8 atoms, 192 k-points) to 30 s (16 atoms, 96 k-points) on 16 vCPUs (AMD EPYC), summing to 8.2 min.", "r²SCAN DFPT permittivity and Born charges with their ground state (4 atoms, 196 k-points, 600-point k-mesh for the density and further k-points of its own for the field's response): 37 s on 4 vCPUs (AMD EPYC).", "phonopy, phonon spectrum and thermal properties from given force constants (4 atoms): 1 s on 4 vCPUs (Intel Xeon).", "phonopy, phonon density of states from given force constants (4 atoms): 2 s on 4 vCPUs (Intel Xeon).", "phonopy, phonon dispersion from given force constants (4 atoms): 2 s on 4 vCPUs (Intel Xeon).", "Together these used 2.3 vCPU-hours."]}}